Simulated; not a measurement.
{"formula": "GaTe", "space_group": "C2/m", "property": "the optical frequencies, with the atoms that move in each", "method": {"name": "lattice dynamics at Γ, starting from the crystal as relaxed in vdW-DF-cx", "program": "VASP 6.6.1", "run_in": "vdW-DF-cx", "as_run": ["VASP calculated the vibrations at Γ from displacements in vdW-DF-cx, for the relaxed crystal."], "in_general": "The harmonic frequencies at the zone centre of the primitive cell are calculated in the ground state's own method and magnetic order, for a metal or an insulator. They leave out the longitudinal shift, anharmonicity and the rest of the zone, so they can't show that a crystal is stable. Against 15 or more crystals' measurements, r²SCAN's and HSE06's highest frequency was typically 2 or 3% off, more if soft. Our DFT code gives the force constants, or VASP the forces on displaced atoms, from which our own scripts take them. The scripts impose the crystal's symmetry and the acoustic sum rule, and find the modes."}, "notes": ["VASP calculated the vibrations at Γ from displacements in vdW-DF-cx, for the relaxed crystal."], "values": {"lowest_optical_vibration_at_Γ_in_cm⁻¹": 38, "highest_vibration_at_Γ_without_the_longitudinal_shift_in_cm⁻¹": 275}, "structure": {"cell": {"a": 17.222, "b": 4.102, "c": 10.406, "beta": 103.35}, "sites": [["Ga", "4i", 0.0635, 0, 0.0824], ["Ga", "4i", 0.258, 0, 0.7006], ["Ga", "4i", 0.3633, 0, 0.5798], ["Te", "4i", 0.0381, 0, 0.3297], ["Te", "4i", 0.3443, 0, 0.3187], ["Te", "4i", 0.3415, 0, 0.9518]], "relaxed_in": "vdW-DF-cx", "starting_structure": "a measured one from the Crystallography Open Database"}, "notes_on_the_results": {"notes": ["Optical vibrations at Γ in cm⁻¹, each with the element that has the largest share of its kinetic energy: 38 (63% Te), 38 (62% Te), 39 (64% Te), 47 (64% Te), 49 (71% Te), 53 (61% Te), 60 (64% Te), 62 (60% Te), 64 (61% Te), 72 (66% Te), 84 (54% Te), 88 (80% Te), 104 (94% Te), 110 (96% Te), 111 (92% Te), 135 (54% Te), 147 (57% Te), 153 (57% Ga), 160 (64% Ga), 162 (62% Ga), 165 (62% Ga), 166 (63% Ga), 170 (64% Ga), 171 (63% Ga), 174 (70% Ga), 190 (71% Ga), 199 (70% Ga), 203 (75% Ga), 205 (73% Ga), 208 (79% Ga), 257 (96% Ga), 267 (95% Ga), 275 (93% Ga). In a polar crystal these are the transverse frequencies.", "Each element's frequency in cm⁻¹, if one of its atoms moved in every primitive cell, all in step, with the other atoms held, as a root mean square over sites and directions: Ga 171 and Te 112. The root mean square of all the frequencies at Γ, with the three acoustic ones as zero, is 144 cm⁻¹."]}, "run_times": {"this_calculation": ["VASP, vdW-DF-cx forces in one displaced cell for Γ phonons, 48 runs (12 atoms): from 2.7 min (120 k-points) to 19 min (480 k-points) on 16 vCPUs, summing to 6.3 h."]}}